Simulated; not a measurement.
{"formula": "C9H16O4", "space_group": "P-1", "property": "band gap", "method": {"name": "HSE06, without phonons or spin–orbit coupling, but for the values that name the coupling", "program": "dft", "known_error": "In our tests on crystals of molecules or rare-gas atoms, HSE06's gap was 2 to 4.6 eV narrower than our G₀W₀'s and 3.8 narrower than one measured band gap, though 0.3 above one edge of absorption."}, "notes": ["Coordinates of k are in the reciprocal axes of the conventional cell."], "structure": {"cell": {"a": 7.225, "b": 7.789, "c": 8.418, "alpha": 89.65, "beta": 106.69, "gamma": 90.89}, "sites": [["C", "2i", 0.0121, 0.2658, 0.363], ["C", "2i", 0.0795, 0.1726, 0.2301], ["C", "2i", 0.0809, 0.8366, 0.9286], ["C", "2i", 0.174, 0.8109, 0.6128], ["C", "2i", 0.2304, 0.7038, 0.4828], ["C", "2i", 0.267, 0.9108, 0.913], ["C", "2i", 0.3326, 0.8181, 0.7782], ["C", "2i", 0.4103, 0.7669, 0.4411], ["C", "2i", 0.4597, 0.6635, 0.3093], ["H", "2i", 0.0125, 0.5995, 0.6737], ["H", "2i", 0.1271, 0.2639, 0.4804], ["H", "2i", 0.1149, 0.0394, 0.269], ["H", "2i", 0.11, 0.7003, 0.3689], ["H", "2i", 0.1357, 0.3494, 0.9389], ["H", "2i", 0.1462, 0.9434, 0.5667], ["H", "2i", 0.2067, 0.235, 0.2092], ["H", "2i", 0.2405, 0.0457, 0.8767], ["H", "2i", 0.2515, 0.5711, 0.5272], ["H", "2i", 0.3083, 0.459, 0.0486], ["H", "2i", 0.3762, 0.906, 0.033], ["H", "2i", 0.3746, 0.6871, 0.819], ["H", "2i", 0.3593, 0.336, 0.8254], ["H", "2i", 0.3984, 0.901, 0.4002], ["H", "2i", 0.4614, 0.8847, 0.7643], ["H", "2i", 0.4626, 0.2382, 0.45], ["O", "2i", 0.0628, 0.7863, 0.0618], ["O", "2i", 0.2466, 0.422, 0.9344], ["O", "2i", 0.385, 0.5247, 0.2587], ["O", "2i", 0.403, 0.2624, 0.7434]], "relaxed_in": "r²SCAN+rVV10", "starting_structure": "a measured one from the Crystallography Open Database"}, "values": {"band_gap_eV": 5.66, "gap_type": "direct", "valence_top_at": "zone-boundary point k = (0.5, 0, 0)", "conduction_bottom_at": "zone-boundary point k = (0.5, 0, 0)", "least_direct_gap_eV": 5.66, "band_gap_with_spin_orbit_eV": 5.66}, "ground_state": {"method": "r²SCAN+rVV10", "program": "dft", "energy_above_hull_meV_per_atom": 95, "band_gap_eV": 4.29, "magnetic_order": "none"}, "notes_on_the_results": {"notes": ["The conduction bands are as low at Γ, to within 0.01 eV.", "Spin–orbit coupling doesn't change the gap in r²SCAN on this structure, and so is taken not to change HSE06's.", "The remaining notes are on the crystal's structure and ground state.", "Its volume ends 6% smaller than in the measured structure from which it began. The calculation leaves out thermal and zero-point expansion."]}, "run_times": {"this_property": ["HSE06 single point with band energies (58 atoms, 12 k-points, bands at 6 k-points): 17 s on 16 vCPUs (AMD EPYC).", "r²SCAN single point, 2 runs (58 atoms): 8 s (24 k-points) and 14 s (80 k-points) on 16 vCPUs.", "r²SCAN single point with band energies, 3 runs (58 atoms, 24 k-points): from 9 s to 17 s (both of those: bands at 30 k-points) on 16 vCPUs, summing to 43 s.", "r²SCAN+SOC single point with band energies (58 atoms, 24 k-points, with a search for the band edges over many further k-points): 25 s on 16 vCPUs (Intel Xeon).", "Together these used 29 vCPU-minutes.", "Of these, the runs added for a study of the band edges with spin–orbit coupling (methods run: r²SCAN, r²SCAN+SOC) used 24 vCPU-minutes.", "A calculation may also rest on runs that weren't added for it."]}}